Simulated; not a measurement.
{"formula": "Ce3CdAlS7", "space_group": "P6_3", "property": "surface energy and band edges", "of": {"face": "(2 0 -2 1)", "terminations": ["half a plane of S, with S at 0.49 Å beneath it as cut", "half a plane of S, with CdS at 0.18 Å, 2 S at 0.38 Å and S at 0.65 Å beneath it as cut"]}, "method": {"name": "r²SCAN on a slab", "program": "dft"}, "notes": ["The cut leaves half of one plane on each side, and a face that ends in a whole plane can have very different values.", "The slab's two sides differ, so its energy and stress are their means, and any pair of numbers is in the order of the terminations.", "The slab is bare and stoichiometric. A learned potential (PET-OMat) chose its cut and starting positions, from which r²SCAN relaxed it, with its middle held.", "The remaining notes are on the crystal's structure and ground state.", "r²SCAN leaves the 4f electron of trivalent Ce at the Fermi level, which can make an insulator a metal. A partly filled 4f shell has several states in r²SCAN, and a calculation can end in one that is up to 0.1 eV per atom above the lowest.", "r²SCAN can choose the wrong magnetic order, or give one to a crystal that really has none."], "caution": "Some of these results are doubtful; see the notes after them.", "values": {"mean_surface_energy_J_per_m2": null, "ionisation_energy_eV": null, "electron_affinity_eV": null}, "structure": {"cell": {"a": 10.148, "c": 6.204}, "sites": [["Ce", "6c", 0.142, 0.3783, 0], ["Cd", "2a", 0, 0, 0.2911], ["Al", "2b", "1/3", "2/3", 0.421], ["S", "2b", "1/3", "2/3", 0.782], ["S", "6c", 0.0985, 0.2502, 0.556], ["S", "6c", 0.1018, 0.5809, 0.2712]], "relaxed_in": "r²SCAN", "starting_structure": "a calculated one from the Materials Project", "slab": {"atoms": 120, "thickness_A": 17.9, "surface_cell": {"a": 10.15, "b": 16.03, "gamma": 71.5}}}, "ground_state": {"method": "r²SCAN", "program": "dft", "energy_above_hull_meV_per_atom": 20, "magnetic_order": "ferromagnetic", "kind_of_order_is_decided_in_this_method": false}, "notes_on_the_results": {"notes": ["Those differ slightly, which adds to the error of any difference between the runs, and can by itself fail a check.", "The slab, or the cell that it's set against, may not have kept the crystal's state of spins and orbitals, since the slab has under a quarter of that cell's gap. So its figures are unreliable, and none is given as a value.", "The cut breaks 13.0 Ce–S (2.84 to 3.63 Å), 1.9 Cd–S (2.65 to 2.76 Å) and 0.6 Al–S (2.26 Å) bonds per nm², besides 0.6 Cd–Cd (3.10 Å) contacts, for the two new faces together.", "The remaining notes are on the crystal's structure and ground state.", "The magnetic order is undecided, since the runs disagree on how the lowest states rank.", "Beside the open 4f shell of trivalent Ce, the gap in r²SCAN usually opens at the 4f levels, and one of this size was typically a third of HSE06's in our tests."], "on_the_method": {"known_error": "None applies, since it gives no value."}}, "run_times": {"this_property": ["The learned potential PET-OMat, first guess at the structure, which DFT may not use (24 atoms): 9 s on 4 vCPUs (AMD EPYC).", "The learned potential PET-OMat, screening and relaxations of candidate slabs, 4 runs: from 2.1 min (at most 96 atoms, 1 face) to 7.2 min (at most 96 atoms, 12 faces) on 16 vCPUs, summing to 15 min.", "r²SCAN single point, 5 runs (spin-polarised): from 3.4 min (24 atoms, 60 k-points) to 33 min (120 atoms, 6 k-points, cell with vacuum) on 16 vCPUs, summing to 77 min.", "r²SCAN single point, 5 runs (spin-polarised, cell with vacuum): from 23 min (72 atoms, 54 k-points) to 1.8 h (120 atoms, 24 k-points) on 32 vCPUs (Intel Xeon), summing to 4.6 h.", "r²SCAN single point (24 atoms, 456 k-points, spin-polarised): 45 s on one H100 GPU.", "r²SCAN relaxation in a fixed cell, 2 runs (72 atoms, spin-polarised, cell with vacuum): 22 min (12 k-points, 6 steps) and 76 min (6 k-points, 28 steps) on 16 vCPUs (Intel Xeon).", "r²SCAN relaxation in a fixed cell (120 atoms, 12 k-points, spin-polarised, cell with vacuum, 7 steps): 47 min on 32 vCPUs (Intel Xeon).", "r²SCAN single point with band energies (120 atoms, 24 k-points, bands at 14 k-points, spin-polarised, cell with vacuum): 86 min on 32 vCPUs (Intel Xeon).", "HSE06 single point with band energies (24 atoms, 16 k-points, bands at 4 k-points, spin-polarised): 38 min on 16 vCPUs (AMD EPYC).", "r²SCAN single point with band energies (24 atoms, 16 k-points, bands at 1 k-point, spin-polarised): 14 min on 4 vCPUs (AMD EPYC).", "r²SCAN single point with band energies (24 atoms, 45 k-points, bands at 1 k-point, spin-polarised): 14 min on 16 vCPUs (Intel Xeon).", "HSE06 single point, with its SCF unconverged, 2 runs (72 atoms, 4 k-points, spin-polarised, cell with vacuum): 95 min to 2.3 h each on 32 vCPUs (Intel Xeon).", "r²SCAN single point, with its SCF unconverged (24 atoms, 60 k-points, spin-polarised): 18 min on 4 vCPUs (AMD EPYC 9R45).", "r²SCAN single point, with its SCF unconverged, 5 runs (spin-polarised): from 31 min (72 atoms, 9 k-points, cell with vacuum) to 2.5 h (72 atoms, 36 k-points, cell with vacuum) on 16 vCPUs, summing to 5.3 h.", "r²SCAN single point, 3 runs (spin-polarised): from 11 min (24 atoms, 54 k-points) to 91 min (48 atoms, 15 k-points, cell with vacuum) on 16 vCPUs, summing to 2.1 h.", "r²SCAN single point, 2 runs (spin-polarised): 2.1 h (24 atoms, 432 k-points) and 3.5 h (72 atoms, 9 k-points, cell with vacuum) on 32 vCPUs (Intel Xeon).", "r²SCAN relaxation in a fixed cell, with its SCF unconverged (48 atoms, 12 k-points, spin-polarised, cell with vacuum): 24 min on 16 vCPUs (Intel Xeon).", "r²SCAN relaxation in a fixed cell (48 atoms, 12 k-points, spin-polarised, cell with vacuum, 8 steps): 2.2 h on 32 vCPUs (Intel Xeon).", "r²SCAN single point, unfinished (72 atoms, 9 k-points, spin-polarised, cell with vacuum): 5.0 h on 32 vCPUs (Intel Xeon).", "r²SCAN single point, out of memory (72 atoms, 36 k-points, spin-polarised, cell with vacuum): 3 s on 32 vCPUs (Intel Xeon).", "r²SCAN single point with band energies, with its SCF unconverged (24 atoms, 45 k-points, bands at 1 k-point, spin-polarised): 10 min on 16 vCPUs (Intel Xeon).", "Together these used 948 vCPU-hours and 45 s of an H100.", "These runs were for 6 cuts of its faces together."]}}